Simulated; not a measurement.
{"formula": "Fe2Pd7Pt2", "space_group": "P-1", "property": "magnetic ground state among collinear orders", "method": {"name": "r²SCAN", "program": "dft", "known_error": "On metals of V to Ni other than oxides and halides in our tests, it told rightly whether a magnet has a net moment or is an antiferromagnet in 82 of 96, made strong magnets' net moments 14% too large on average, and gave moments to 13 of 22 that have no magnetic order. Its competing phases and elements may have used any of our builds. Put on one zero, their energies agreed within 0.13 meV per atom in nine of ten, but about one magnetic run in fifty ended in another state."}, "notes": ["The moments are spins alone, and a site's is that within a sphere whose radius is about 0.4 of its atom's shortest bond.", "A label such as Pd1 counts that element's sites, in the structure's order.", "The values with spin–orbit coupling rest on a further run, with no atom moved and the spins started along c. All the others leave it out.", "Moments that are too large can reverse the polarisation's sign, as they do in iron.", "r²SCAN puts the magnetic metals Cr, Fe and Co too low in energy beside many of their compounds, so one that has been made can seem unstable, most of all where that element is among its competing phases.", "In our tests r²SCAN made most magnetic metals' net moments too large, a few by over half. A weak moment can be several times too large, and even a large one may not be real."], "caution": "Some of these results are doubtful; see the notes after them.", "structure": {"cell": {"a": 4.705, "b": 6.161, "c": 6.21, "alpha": 107.48, "beta": 104.99, "gamma": 98.45}, "sites": [["Fe", "2i", 0.1004, 0.8133, 0.3627], ["Pd", "1a", 0, 0, 0], ["Pd", "2i", 0.1864, 0.6294, 0.7242], ["Pd", "2i", 0.2677, 0.4534, 0.0924], ["Pd", "2i", 0.4461, 0.088, 0.8092], ["Pt", "2i", 0.3483, 0.2584, 0.453]], "relaxed_in": "r²SCAN", "starting_structure": "a calculated one from the Alexandria database"}, "values": {"magnetic_order": "ferromagnetic", "kind_of_order_is_decided_in_this_method": true, "net_moment_μB_per_formula_unit": 9.77, "magnetisation_T": 0.71, "site_moments_μB": {"Fe": 3.53, "Pd1": 0.3, "Pd2": 0.28, "Pd3": 0.33, "Pd4": 0.33, "Pt": 0.42}, "spin_polarisation_at_fermi_level_percent": -54, "with_spin_orbit": {"sizes_of_spin_moments_μB": {"Fe": 3.52, "Pd": 0.3, "Pt": 0.4}, "net_spin_moment_μB_per_formula_unit": 9.63}, "without_it_on_the_same_k_points": {"sizes_of_spin_moments_μB": {"Fe": 3.53, "Pd": 0.31, "Pt": 0.42}, "net_spin_moment_μB_per_formula_unit": 9.77}, "list_of_orders": [{"order": "parallel spins", "energy_meV_per_magnetic_atom": 0}, {"order": "spins opposed in none of the Fe–Fe pairs at 2.87 Å, none at 3.76 Å, 1/4 at 4.73 Å and half at 6.07 Å", "energy_meV_per_magnetic_atom": 33}, {"order": "spins opposed in none of the Fe–Fe pairs at 2.87 Å, none at 3.76 Å, half at 4.73 Å and none at 6.07 Å", "energy_meV_per_magnetic_atom": 59}, {"order": "spins opposed in none of the Fe–Fe pairs at 2.87 Å, none at 3.76 Å, half at 4.73 Å and all at 6.07 Å", "energy_meV_per_magnetic_atom": 61}, {"order": "spins opposed in all of the Fe–Fe pairs at 2.87 Å, none at 3.76 Å, none at 4.73 Å and all at 6.07 Å", "energy_meV_per_magnetic_atom": 103}]}, "ground_state": {"method": "r²SCAN", "program": "dft", "energy_above_hull_meV_per_atom": 15}, "notes_on_the_results": {"notes": ["By their coarse meshes of k-points, the list's energies can be several meV off.", "The polarisation is averaged over about 0.1 eV, and is negative since it favours the minority spin.", "This is the lowest state found from 19 collinear starts. The list's distances and energies, per Fe, are from rougher runs with fewer k-points, on the structure relaxed from parallel spins. With the two compared states relaxed and with the full k-points, the best other state of short period (spins opposed in none of the pairs at 2.87 Å, none at 3.76 Å, half at 4.73 Å and none at 6.07 Å) lies 57 meV per Fe higher. An order that turns over less often, as with two layers up and two down, or unevenly, as with one spin in four, lies closer to parallel spins, at +33 meV per Fe in the rougher runs, but isn't counted as the best other state. The list leaves out further states, from +66 up."]}}